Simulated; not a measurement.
{"formula": "Hg3Nb2(SO4)F10", "space_group": "Fdd2", "property": "band gap", "method": {"name": "HSE06, without phonons or spin–orbit coupling, but for the values that name the coupling", "program": "dft", "known_error": "In our tests on 25 oxides of early transition metals to which it gave 2 to 4 eV, HSE06 missed the measured gap, mostly an edge of absorption, by 0.4 eV on average, and was usually too wide."}, "notes": ["HSE06's band edges were sought on its k-mesh, at points where the ground state's bands lie at or near their edges, and where its own levels pointed to a narrower gap. So a place that symmetry doesn't fix is usually taken from those bands, and is only rough.", "The change that spin–orbit coupling makes to the gap is from HSE06 made self-consistent with it.", "Coordinates of k are in the reciprocal axes of the conventional cell."], "structure": {"cell": {"a": 15.738, "b": 17.986, "c": 8.795}, "sites": [["Hg", "8a", 0, 0, 0], ["Hg", "16b", 0.1141, 0.1005, 0.961], ["Nb", "16b", 0.0572, 0.3051, 0.73], ["S", "8a", 0, 0, 0.5861], ["O", "16b", 0.041, 0.4445, 0.182], ["O", "16b", 0.0628, 0.0366, 0.4827], ["F", "16b", 0.0442, 0.1998, 0.7339], ["F", "16b", 0.0613, 0.1847, 0.2284], ["F", "16b", 0.064, 0.3047, 0.9458], ["F", "16b", 0.0665, 0.3076, 0.5165], ["F", "16b", 0.0742, 0.409, 0.7352]], "relaxed_in": "r²SCAN+rVV10", "starting_structure": "a calculated one from the Materials Project"}, "values": {"band_gap_eV": 3.27, "gap_type": "indirect, but nearly direct", "valence_top_at": "near k = (0, 0, 0.38)", "conduction_bottom_at": "Γ", "least_direct_gap_eV": 3.29, "least_direct_gap_at": "Γ", "band_gap_with_spin_orbit_eV": 3.3, "least_direct_gap_with_spin_orbit_eV": 3.32}, "ground_state": {"method": "r²SCAN+rVV10", "program": "dft", "energy_above_hull_meV_per_atom": 0, "band_gap_eV": 2.71, "band_gap_with_spin_orbit_eV": 2.74, "magnetic_order": "none"}, "notes_on_the_results": {"notes": ["At their nearest, the two edges' k-points lie 0.27 Å⁻¹ apart."]}, "run_times": {"this_property": ["HSE06 single point with band energies (40 atoms, 3×3×3 k-mesh, bands at 5 k-points): 91 s on 32 vCPUs (AMD EPYC).", "HSE06 single point with band energies (40 atoms, 2×2×2 k-mesh, bands at 1 k-point): 26 s on 16 vCPUs (AMD EPYC).", "HSE06+SOC single point with band energies (40 atoms, 2×2×2 k-mesh, bands at 1 k-point): 2.2 min on 32 vCPUs (AMD EPYC).", "Together these used 2.1 vCPU-hours."]}}